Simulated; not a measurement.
{"formula": "CsCrSe3", "space_group": "P-1", "property": "electric field gradients and quadrupole couplings", "method": {"name": "r²SCAN+rVV10", "program": "dft", "known_error": "In our tests on 74 crystals, none a known magnet or with a U, 83 quadrupole couplings lay typically 10% from the measured ones, but small ones can be far off, and in four salts with nearly degenerate d orbitals Fe's Mössbauer splittings were mostly 1.6 to 3 times too large."}, "notes": ["The gradients are for atoms at rest. Vzz is the tensor's principal value of largest size. A coupling is the size of eQVzz/h, for the isotope's tabulated quadrupole moment Q (Stone, IAEA, INDC(NDS)-0833, 2021). A site's number counts its element's sites in the structure's order.", "The gradients are those of the magnetic state, whose order, uneven filling of the orbitals or slight distortion can give a site a gradient or an asymmetry that the structure's symmetry forbids. Where it makes a site's atoms differ, the largest is given. An NQR line leaves out the hyperfine field of that order, which would split it.", "The remaining notes are on the crystal's structure and ground state.", "Without a U, the gap in r²SCAN+rVV10 of a compound with moments on an open d shell can be several times too narrow.", "r²SCAN+rVV10 can choose the wrong magnetic order, or give one to a crystal that really has none."], "values": {"sites": {"Cs": {"Vzz_1e21_V_per_m2": 5.67, "asymmetry": 0.21, "isotope": "133Cs", "quadrupole_coupling_size_MHz": 0.471, "highest_NQR_line_MHz": 0.1}, "Cr": {"Vzz_1e21_V_per_m2": -6.94, "asymmetry": 0.42, "Vzz_axis": "towards a neighbouring Se", "isotope": "53Cr", "quadrupole_coupling_size_MHz": 25.2, "highest_NQR_line_MHz": 12.9}, "Se1": {"Vzz_1e21_V_per_m2": 44.7, "asymmetry": 0.32}, "Se2": {"Vzz_1e21_V_per_m2": 8.32, "asymmetry": 0.31}, "Se3": {"Vzz_1e21_V_per_m2": 8.04, "asymmetry": 0.65}}}, "structure": {"cell": {"a": 6.641, "b": 7.668, "c": 7.06, "alpha": 93.5, "beta": 109.57, "gamma": 113.93}, "sites": [["Cs", "2i", 0.2293, 0.3807, 0.1747], ["Cr", "2i", 0.2255, 0.9273, 0.5138], ["Se", "2i", 0.1924, 0.6302, 0.6143], ["Se", "2i", 0.2064, 0.1859, 0.692], ["Se", "2i", 0.3472, 0.9576, 0.2381]], "relaxed_in": "r²SCAN+rVV10", "starting_structure": "a calculated one from the Open Quantum Materials Database"}, "ground_state": {"method": "r²SCAN+rVV10", "program": "dft", "energy_above_hull_meV_per_atom": 92, "magnetic_order": "antiferromagnetic"}, "notes_on_the_results": {"notes": ["By Löwdin's projections, Cr's d orbitals hold 4.80 electrons, and dxy + dx²−y² − (dxz + dyz)/2 − dz² is −0.25, with z along the axis of Vzz. These counts move charge from anions to cations, so they compare only between sites with like neighbours, and to about 0.03 electron. A positive imbalance makes Vzz more positive, but uneven p orbitals, which aren't counted, often outweigh it."]}, "run_times": {"this_property": ["r²SCAN+rVV10 single point with electric field gradients (20 atoms, 168 k-points, spin-polarised): 1.8 min on 16 vCPUs (Intel Xeon).", "r²SCAN+rVV10 single point (20 atoms, 168 k-points, spin-polarised): 2.5 min on 16 vCPUs (Intel Xeon).", "Together these used 69 vCPU-minutes."]}}